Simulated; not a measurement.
{"formula": "C18H18O2", "space_group": "P-1", "property": "effective masses", "method": {"name": "r²SCAN+rVV10 without spin–orbit coupling or phonons, as the bare bands' conductivity masses, averaged over each edge's carriers at 300 K", "program": "The DFT code and BoltzTraP2 26.3.1"}, "notes": ["A carrier's mass is the harmonic mean over directions.", "The distance to the next band is the least at one k-point, among the states within 0.1 eV of the edge.", "Values are capped at 50 mₑ. A heavier mass is only rough, and the interpolation's noise can make it far too light.", "Coordinates of k are in the reciprocal axes of the conventional cell.", "The remaining notes are on the crystal's structure and ground state.", "In a crystal of molecules, the gap in r²SCAN+rVV10 was typically 35 to 45% narrower than by G₀W₀ in our tests."], "caution": "Some of these results are doubtful; see the notes after them.", "values": {"electron_mass_mₑ": 6.4, "electron_masses_by_direction_mₑ": {"along a": 2.3, "at 16° from [011]": "over 50", "at 7° from [01−1]": "over 50"}, "electron_density_of_states_mass_mₑ": 11, "effective_density_of_conduction_states_at_300_K_per_cm3": 9.5e+20, "conduction_bottom_at": "near k = (0.5, −0.29, 0)", "distance_to_the_next_conduction_band_eV": 0.15, "hole_mass_mₑ": 6.6, "hole_masses_by_direction_mₑ": {"at 24° from the normal to the bc plane": 3.8, "at 20° from c": 5.8, "at 14° from b": "over 50"}, "hole_density_of_states_mass_mₑ": 7.9, "effective_density_of_valence_states_at_300_K_per_cm3": 5.5e+20, "valence_top_at": "zone-boundary point k = (0, 0.5, 0)", "distance_to_the_next_valence_band_eV": 0.02}, "structure": {"cell": {"a": 5.681, "b": 7.368, "c": 8.149, "alpha": 94.88, "beta": 104.74, "gamma": 94.34}, "sites": [["C", "2i", 0.0112, 0.2168, 0.2317], ["C", "2i", 0.0376, 0.7562, 0.4814], ["C", "2i", 0.053, 0.2988, 0.7061], ["C", "2i", 0.1033, 0.2766, 0.4042], ["C", "2i", 0.2212, 0.8768, 0.8283], ["C", "2i", 0.2722, 0.8476, 0.5438], ["C", "2i", 0.3065, 0.3968, 0.7752], ["C", "2i", 0.3641, 0.9083, 0.7159], ["C", "2i", 0.3765, 0.4437, 0.9675], ["H", "2i", 0.1171, 0.2446, 0.142], ["H", "2i", 0.2346, 0.5166, 1.0053], ["H", "2i", 0.2849, 0.3492, 0.449], ["H", "2i", 0.2894, 0.9222, 0.9634], ["H", "2i", 0.3154, 0.5211, 0.7108], ["H", "2i", 0.3793, 0.8704, 0.4536], ["H", "2i", 0.3828, 0.3162, 0.0277], ["H", "2i", 0.4388, 0.3126, 0.7368], ["H", "2i", 0.4533, 0.0203, 0.2385], ["O", "2i", 0.0767, 0.7363, 0.1995]], "relaxed_in": "r²SCAN+rVV10", "starting_structure": "a measured one from the Crystallography Open Database"}, "ground_state": {"method": "r²SCAN+rVV10", "program": "dft", "energy_above_hull_meV_per_atom": 152, "magnetic_order": "none"}, "notes_on_the_results": {"notes": ["Electrons, whose edge lies at a point near k = (0.5, −0.29, 0): 2.26 mₑ along a, 66 at 16° from [011] and 85 at 7° from [01−1], with a harmonic mean of 6.39. Their density-of-states mass, with all bands and valleys, is 11.2 mₑ. At the edge's own wavevector, the next band lies 0.28 eV higher. Among the states within 0.1 eV of the edge, that vertical distance falls to about 0.15 eV.", "Holes, whose edge lies at the zone-boundary point k = (0, 0.5, 0): 3.75 mₑ at 24° from the normal to the bc plane, 5.85 at 20° from c and 54 at 14° from b, with a harmonic mean of 6.58. Their density-of-states mass, with all bands and valleys, is 7.87 mₑ. At the edge's own wavevector, the next band lies 0.11 eV lower. Among the states within 0.1 eV of the edge, that vertical distance falls to about 0.02 eV.", "HSE06 puts the conduction bottom at zone-boundary point k = (0.5, −0.5, 0), so the electrons' masses may differ from these.", "HSE06 puts the valence top at zone-boundary point k = (0.5, −0.5, 0), so the holes' masses may differ from these.", "The remaining notes are on the crystal's structure and ground state.", "Its volume ends 6% smaller than in the measured structure from which it began. The calculation leaves out thermal and zero-point expansion."], "on_the_method": {"known_error": "We have no test on crystals of molecules or on bands as narrow as its electrons' and holes', whose masses depend strongly on the functional, and whose real carriers often hop as small polarons."}}, "run_times": {"this_property": ["r²SCAN+rVV10 single point with band energies, 5 runs (38 atoms, 36 k-points): from 5 s (bands at 1 k-point) to 14 s (bands at 320 k-points) on 16 vCPUs, summing to 52 s.", "BoltzTraP2, band interpolation and Boltzmann transport (38 atoms, 5 bands, 363 irreducible k-points): 3 s on 4 vCPUs (AMD EPYC).", "Together these used 14 vCPU-minutes."]}}